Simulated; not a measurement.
{"formula": "CuCdCl4·4H2O", "space_group": "P-1", "property": "band gap and magnetic moments under pressure", "method": {"name": "r²SCAN+rVV10, from cells of slightly less and more volume with the shape and atoms relaxed, at 0 K", "program": "dft", "known_error": "In our tests of r²SCAN on nine mostly stiff crystals without moments, the gap's dE/d ln V was on average 1.0 eV from the measured one and its dE/dP 7 meV per GPa, though a soft crystal's error per GPa can be many times that, and those tests say nothing of a magnet's slopes."}, "notes": ["Its molecules, chains or layers are only weakly bound to one another, so the modulus, and any slope per GPa, is rough.", "The remaining notes are on the crystal's structure and ground state.", "Without a U, the gap in r²SCAN+rVV10 of a compound with moments on an open d shell can be several times too narrow.", "r²SCAN+rVV10 can choose the wrong magnetic order, or give one to a crystal that really has none."], "caution": "The crystal's structure or ground state is in some doubt; see the notes after the results.", "structure": {"cell": {"a": 3.864, "b": 6.946, "c": 8.583, "alpha": 87.95, "beta": 83.01, "gamma": 74.74}, "sites": [["Cu", "1a", 0, 0, 0], ["Cd", "1f", 0.5, 0, 0.5], ["O", "2i", 0.1288, 0.7186, 0.9551], ["O", "2i", 0.2679, 0.494, 0.2092], ["H", "2i", 0.1098, 0.4097, 0.2459], ["H", "2i", 0.1531, 0.6399, 0.0541], ["H", "2i", 0.3542, 0.6634, 0.8853], ["H", "2i", 0.278, 0.5694, 0.3016], ["Cl", "2i", 0.1277, 0.737, 0.53], ["Cl", "2i", 0.4345, 0.0595, 0.8063]], "relaxed_in": "r²SCAN+rVV10", "starting_structure": "a measured one from the Crystallography Open Database"}, "values": {"gap_slope_with_pressure_meV_per_GPa": -55.8, "gap_slope_with_log_volume_eV": 1.52, "least_direct_gap_slope_with_log_volume_eV": 1.5, "log_moment_slope_with_log_volume": 0.1, "hydrostatic_bulk_modulus_GPa": 27.2}, "ground_state": {"method": "r²SCAN+rVV10", "program": "dft", "energy_above_hull_meV_per_atom": 0, "band_gap_eV": 1.49, "magnetic_order": "antiferromagnetic", "kind_of_order_is_decided_in_this_method": false}, "notes_on_the_results": {"notes": ["With 2% less and more volume (steps of 0.02 in ln V), and the shape and atoms relaxed, in the same magnetic order, the pressure changes by +0.58 and −0.51 GPa, which is a bulk modulus of 27.2 GPa. Each 1% of volume changes a by 0.27%, b by 0.47% and c by 0.29%, and the angles too.", "The r²SCAN+rVV10 gap changes by −31 meV when squeezed and by +30 meV when stretched, so dE/d ln V is 1.52 eV and dE/dP is −55.8 meV per GPa.", "The gap stays direct, so the least direct gap has nearly the same slope.", "The integral of the spin density's size, which is 0.06 μB per atom, changes by −0.22% when squeezed and by +0.20% when stretched, so d ln m/d ln V is 0.10.", "The remaining notes are on the crystal's structure and ground state.", "The magnetic order is undecided, since the lowest states are too close to rank with confidence.", "The gap depends on the order: in r²SCAN+rVV10 and on the same k-points, another state, with a net moment of 1.0 μB per formula unit, has a gap that is 0.07 eV narrower."]}, "run_times": {"this_property": ["r²SCAN+rVV10 relaxation in a fixed cell, 9 runs (36 atoms, 90 k-points, spin-polarised): from 40 s (2 steps) to 75 s (6 steps) on 16 vCPUs (AMD EPYC), summing to 8.6 min.", "r²SCAN+rVV10 single point with band energies, 3 runs (36 atoms, 90 k-points, spin-polarised): from 34 s (bands at 38 k-points) to 44 s (bands at 44 k-points) on 16 vCPUs (AMD EPYC), summing to 1.9 min.", "Together these used 2.8 vCPU-hours."]}}